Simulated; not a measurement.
{"material": "amorphous Al₆₁Mg₂₃B₁₆ oxynitride with 47% N", "nominal_atomic_percent": {"Al": 28.75, "B": 7.54, "Mg": 10.84, "N": 24.85, "O": 28.02}, "how_its_cells_were_made": "The learned potential PET-MAD-S 1.6 cooled 6 melts of about 102 atoms (starting temperature 3300 to 3900 K) at 91 to 110 K/ps, with its pressure corrected to DFT's, to 45% of their starting temperature, and then to 300 K in a few ps. VASP, in r²SCAN+rVV10 without spin, then relaxed each glass's atoms and volume at 0 K. Springs kept the hot anions from pairing. So fast a quench leaves more disorder than a real glass has, and the composition may really crystallise or unmix.", "caution": "Some of these results are doubtful; see the notes after them.", "cell": "Number 6 of 6. One cell's values scatter about the glass's.", "atoms_in_the_cell": {"Al": 29, "B": 8, "Mg": 11, "N": 25, "O": 29}, "structure": {"method": "A learned potential's quench, last relaxed in r²SCAN+rVV10 by our DFT code.", "cubic_cell_side_angstrom": 10.492, "positions_angstrom": {"Al": [[4.23, 0.7, 1.17], [1.59, 1.77, 2.3], [5.22, 5.78, 0.17], [1.9, 4.57, 7.72], [1.15, 5.56, 3.94], [4.9, 1.95, 5.74], [1.2, 7.75, 8.4], [2.62, 6.39, 10.45], [4.84, 3.17, 8.95], [10.03, 5.64, 9.08], [10.21, 2.61, 0.02], [9.82, 3.89, 5.84], [8.86, 0.15, 1.23], [5.89, 7.9, 6.91], [9.01, 8.08, 1.67], [4.64, 8.77, 9.59], [8.89, 8.62, 6.95], [6.57, 1.0, 3.53], [7.19, 3.92, 4.43], [9.78, 4.4, 1.78], [8.95, 0.69, 8.57], [3.4, 6.86, 2.51], [3.3, 9.71, 6.81], [1.72, 9.35, 2.12], [7.18, 2.72, 6.69], [1.96, 2.69, 5.17], [7.54, 5.92, 7.01], [9.16, 2.37, 3.2], [4.18, 5.81, 8.06]], "B": [[3.34, 4.17, 1.73], [0.68, 6.78, 1.41], [0.93, 2.03, 7.98], [4.14, 0.7, 9.15], [4.0, 2.41, 3.3], [0.17, 8.63, 0.26], [0.1, 6.35, 6.57], [1.91, 10.46, 4.57]], "Mg": [[7.86, 8.76, 4.51], [10.36, 0.8, 5.69], [7.66, 4.89, 10.15], [1.75, 0.32, 9.86], [0.72, 8.63, 5.6], [7.12, 5.89, 2.76], [2.91, 7.18, 5.6], [4.27, 4.85, 4.96], [6.22, 8.76, 1.99], [4.5, 9.38, 4.23], [7.67, 8.13, 9.5]], "N": [[2.19, 9.18, 3.94], [4.17, 6.95, 9.59], [1.47, 1.23, 4.08], [0.43, 5.74, 2.31], [2.38, 0.38, 1.29], [4.87, 1.41, 2.78], [8.16, 0.98, 2.63], [10.37, 9.44, 1.47], [8.39, 4.13, 3.0], [2.01, 7.52, 1.4], [4.51, 1.68, 9.95], [3.02, 3.04, 2.29], [6.59, 2.19, 4.99], [0.04, 2.63, 1.85], [7.54, 7.65, 6.23], [10.12, 7.25, 0.41], [3.53, 10.1, 8.66], [1.61, 2.78, 7.02], [3.72, 5.38, 1.25], [10.27, 7.51, 7.33], [3.75, 2.91, 4.67], [0.04, 5.04, 7.16], [1.45, 6.02, 9.12], [9.56, 4.32, 10.37], [7.97, 4.35, 6.15]], "O": [[2.88, 6.02, 3.97], [5.72, 6.09, 7.27], [5.4, 2.79, 7.29], [9.45, 9.56, 5.52], [5.84, 4.36, 9.79], [3.13, 5.52, 6.62], [8.07, 7.58, 3.0], [4.32, 0.33, 5.87], [1.74, 10.35, 6.0], [0.01, 1.0, 7.7], [9.47, 2.35, 5.01], [2.3, 8.22, 7.16], [0.62, 6.65, 5.26], [8.63, 9.5, 8.42], [9.26, 1.09, 10.26], [4.74, 7.83, 2.85], [7.85, 9.13, 0.77], [8.22, 6.17, 8.71], [4.47, 8.33, 5.99], [3.49, 4.28, 8.72], [5.93, 5.09, 4.07], [6.36, 9.75, 3.8], [6.01, 8.62, 8.52], [6.72, 6.34, 0.83], [0.86, 4.05, 4.71], [7.92, 1.87, 7.94], [1.09, 2.21, 9.39], [0.88, 9.03, 9.64], [4.96, 9.6, 0.63]]}}, "density": {"method": "The volume that VASP's r²SCAN+rVV10 gave after the learned potential's quench.", "known_error": "It was 4% from the measured density (root mean square) in 45 oxide glasses and dense films.", "g_per_cm3": 2.8}, "thermal_conductivity": {"method": "Calculated by the harmonic theory of Allen and Feldman, in r²SCAN+rVV10 without spin, by our plane-wave PAW DFT code. That relaxed the cell's atoms again at its volume, to 0.003 eV/Å, and found its force constants by perturbation theory, at 500 eV and Γ. They were interpolated to 4×4×4 wavevectors, with the long-ranged forces of the Born charges. A mode's diffusivity sums its couplings to the others by the heat flux, and we gave that sum's delta function a Gaussian's standard deviation of 1.5 meV, which is four spacings of the lower half of the modes. The modes have Bose–Einstein statistics, and the structure is frozen at every temperature. Anharmonicity, the long free paths of sound waves, any electrons' heat and a film's interfaces are left out.", "known_error": "It usually reads low, and it failed its check on films. For about 55 bulk oxide glasses at room temperature, it gave a median 0.8 of the measured value, and 0.65 to 1.1 for eight in ten. About a quarter of those were measured as diffusivities, which we multiplied by our own heat capacities. For 19 oxide and nitride films the median was 0.8 too, but that range was 0.5 to 1.6, and it predicted the changes between one laboratory's films no better than assuming none. In–Zn and In–Ga–Zn oxides read 0.45 to 0.75, and no oxide of Hf or Zr could be checked. Other temperatures are nearly unchecked, and the cold values can be much lower still, as Si₃N₄'s was at 100 K.", "cautions": ["Some of these results are doubtful; see the notes after them."], "at_300_k_w_per_m_k": 1.33, "along_x_y_and_z_at_300_k_w_per_m_k": [1.3, 1.34, 1.35], "by_temperature_w_per_m_k": {"100 K": 0.548, "150 K": 0.848, "200 K": 1.07, "250 K": 1.22, "300 K": 1.33, "400 K": 1.47, "500 K": 1.55, "600 K": 1.6}, "notes_on_the_results": {"cautions": ["In this cell, halving or doubling the Gaussian changes the value at 100 K by 11%."]}}, "dielectric_response": {"method": "Perturbation theory in r²SCAN+rVV10 by our DFT code, on a shifted 2×2×2 mesh, with the ions' part from the harmonic modes at Γ. One soft mode can dominate that part in a cell.", "known_error": "These weren't themselves checked against measurements. In 356 oxide cells both constants were a median 2% above those of a method in VASP, whose static constant erred by about 25% against measured oxides. That one was 1.6 to 1.8 times too high for five of nine films with much La or Zr, and only 0.4 to 0.6 of the four highest measured constants, those of Nb₂O₅, SrTa₂O₆, LaLuO₃ and a bismuth borate.", "electronic_dielectric_constant": 3.29, "static_dielectric_constant": 7.98, "mean_born_charges_e": {"Al": 2.59, "B": 1.74, "Mg": 2.03, "N": -2.22, "O": -1.93}}, "notes_on_the_results": {"caution": ["In this cell, as last relaxed in r²SCAN+rVV10 by our DFT code, boron has only two neighbours within 2 Å at 2 of 8 sites. The learned potential's fast quench often leaves such atoms, which a real glass needn't have. In r²SCAN+rVV10, cells with them typically have a harmonic mode at 1,800 to 2,100 cm⁻¹, which cells without them lack."]}, "run_times": ["r²SCAN+rVV10 relaxation, perturbation theory with a field and Allen–Feldman sums in our DFT code (102 atoms): 392 s on 16 vCPUs (AMD EPYC)."]}